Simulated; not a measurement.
{"conductor": "Cu (fcc)", "boundary": "Σ9 (221)[1-10] symmetric tilt boundary", "disorientation_deg": 38.9, "guest": "F", "series": ["The resistance that guests add to the Σ9 (221)[1-10] symmetric tilt boundary of Cu (fcc)", "The resistance that F adds to conductors' grain boundaries"], "method": "Landauer transmission at zero bias between two semi-infinite perfect crystals, from plane-wave PAW DFT in our DFT code, in r²SCAN, PBEsol and LAK (the meta-GGA of Lebeda, Aschebrock and Kümmel), all on one structure. The junction's potential comes from a slab of 80 atoms, with about 15 Å or more of each crystal, k-points that span 38 Å or more, a Gaussian smearing of 0.1 eV and no search for lower electronic states. The program then solved that slab again with Fermi–Dirac occupations at 300 K, on k-points that it chose for an error of 1% in the resistance (336 inequivalent ones in r²SCAN, where the table of runs counts the first run's). Each crystal's potential comes from a bulk run of its own. The plane waves fade out smoothly around 570 eV in r²SCAN, 510 eV in PBEsol and 570 eV in LAK. The conductance per area, G, is averaged over the electrons' energies at 300 K, with the atoms at rest, and is summed over 555 inequivalent k-points in r²SCAN, which the program refined. With G₁ and G₂ the perfect crystals' ballistic conductances, the specific resistance is 1/G − (1/G₁ + 1/G₂)/2, a formula that takes the arriving electrons' directions to be randomised. 1 fΩ m² is 10⁻¹⁵ Ω m². Those sizes and methods are of the cell with 5.21 guests per nm². The clean boundary has the same cutoffs, in its own repeat.", "structure_found_by": "The clean boundary is flat, ordered and at 0 K. 1,177 trials on interatomic potentials, ranked by the learned potential PET-MAD, proposed its forms. r²SCAN relaxed the best in a periodic bicrystal, whose boundaries are about 12 Å apart, and this is the lowest that ended soundly, or the simplest that ties with it. It was then set between two perfect crystals at r²SCAN's lattice, which were held at the offset of that bicrystal's grains, and r²SCAN relaxed the 18 Å between them again, in a slab with about 7 Å or more of each. At 1.3 guests per nm², a learned potential proposed the guest's sites, r²SCAN relaxed 9 of them, and the lowest sound one was taken. Each denser cell starts from that site in a smaller repeat, with no new search, so it needn't be the lowest form at its coverage, and whether it would form wasn't calculated. Every cell was relaxed as a bicrystal with guests at one of its two boundaries, whose grains could part and slide, and then between perfect crystals as the clean one was. The guests are an ordered array, and not a random one. The dilute guest had no moment over 0.1 μB, so no cell has spin.", "tests": "On 15 ordered grain boundaries in 11 conductors, 25 Å of each crystal in the slab changed the resistance by at most 0.5%. Relaxing a region about 10 Å thicker around each of those boundaries changed its resistance by at most 2%. As a second code, SIESTA with TBtrans repeated 200 of our smaller ordered boundaries in PBEsol, on the same structures and by the same formula. Of those, 95 had a guest, and 183 were drawn at random. It gave no result on 2 more. Our DFT code's whole resistance differed from SIESTA's by a median 1.3%, and by at most 20%. In seven null tests, in which the guest was the host's own atom in a shaken supercell, the resistance came within 1.5% of the clean boundary's, and our margin for a real change is twice that. Without the refined run, what the guests add in the main method moved by a median 0.2% of the clean boundary's resistance, and by at most 3%, in 51 cells of 19 cases. A null test at copper's coherent twin was then 3.6% off, so without that run the margin is 7% at a boundary that reflects under a tenth.", "lab_check": "We found no usable measurement of what a known amount of an impurity adds to a boundary's resistance. On elemental metals' clean boundaries this method missed its lab check, as in earlier studies, since real polycrystals resisted up to several times as much.", "the_dilute_site": {"about": "In r²SCAN, PBEsol and RPBE, on r²SCAN's structures, scaled to each method's lattice, at a fixed length and at 0 K. A negative energy favours the boundary over the guest's lowest site in the bulk. In 20 tests, twice the area moved such an energy by about 0.04 eV on average (3 to 6% of the mean size), and by 0.2 eV at most. The lab check above isn't of these energies.", "sort": "in place of Cu", "distance_from_the_boundary's_plane_A": 0.43, "segregation_energy_eV": {"r²SCAN": -0.73, "PBEsol": -0.71, "RPBE": -0.62}}, "by_coverage": [{"guests_per_nm2": 1.3, "guests'_spacing_along_their_rows_and_between_those_A": [9.1, 8.4], "results": {"r²SCAN": {"specific_resistance_fOhm_m2": 0.382, "conductance_per_fOhm_m2": 0.7939, "perfect_crystal's_ballistic_conductance_per_fOhm_m2": 1.14, "percent_of_channels_reflected": 30.4, "program's_estimate_of_the_k_sum's_error_in_the_conductance_percent": 0.4}, "PBEsol": {"specific_resistance_fOhm_m2": 0.378, "conductance_per_fOhm_m2": 0.7972, "perfect_crystal's_ballistic_conductance_per_fOhm_m2": 1.14, "percent_of_channels_reflected": 30.1, "program's_estimate_of_the_k_sum's_error_in_the_conductance_percent": 0.5}, "LAK": {"specific_resistance_fOhm_m2": 0.391, "conductance_per_fOhm_m2": 0.7874, "perfect_crystal's_ballistic_conductance_per_fOhm_m2": 1.14, "percent_of_channels_reflected": 30.8, "program's_estimate_of_the_k_sum's_error_in_the_conductance_percent": 0.5}}, "clean_boundary's_specific_resistance_fOhm_m2": {"r²SCAN": 0.248, "PBEsol": 0.246, "LAK": 0.253}, "added_resistance_fOhm_m2": {"r²SCAN": 0.134, "PBEsol": 0.132, "LAK": 0.138}, "added_as_percent_of_the_clean": {"r²SCAN": 54, "PBEsol": 53, "LAK": 54}, "agreement": "All 3 methods with a value have it raise the resistance, by 53% to 54%.", "in_r²SCAN": {"guest's_neighbours_within_1.25_times_its_shortest_bonds_A": {"Cu": [2.03, 2.18, 2.18]}, "widening_over_the_clean_boundary_A": 0.0, "grains'_slide_from_the_start_A": 0.1, "largest_change_in_a_distance_under_3.5_A_from_the_start_A": 0.04, "guest's_Bader_charge_e": -0.76}}, {"guests_per_nm2": 2.61, "guests'_spacing_along_their_rows_and_between_those_A": [5.1, 7.6], "results": {"r²SCAN": {"specific_resistance_fOhm_m2": 0.513, "conductance_per_fOhm_m2": 0.7192, "perfect_crystal's_ballistic_conductance_per_fOhm_m2": 1.14, "percent_of_channels_reflected": 36.9, "program's_estimate_of_the_k_sum's_error_in_the_conductance_percent": 0.3}, "PBEsol": {"specific_resistance_fOhm_m2": 0.5, "conductance_per_fOhm_m2": 0.7265, "perfect_crystal's_ballistic_conductance_per_fOhm_m2": 1.14, "percent_of_channels_reflected": 36.3, "program's_estimate_of_the_k_sum's_error_in_the_conductance_percent": 0.3}, "LAK": {"specific_resistance_fOhm_m2": 0.524, "conductance_per_fOhm_m2": 0.7126, "perfect_crystal's_ballistic_conductance_per_fOhm_m2": 1.14, "percent_of_channels_reflected": 37.4, "program's_estimate_of_the_k_sum's_error_in_the_conductance_percent": 0.3}}, "clean_boundary's_specific_resistance_fOhm_m2": {"r²SCAN": 0.248, "PBEsol": 0.246, "LAK": 0.253}, "added_resistance_fOhm_m2": {"r²SCAN": 0.264, "PBEsol": 0.254, "LAK": 0.271}, "added_as_percent_of_the_clean": {"r²SCAN": 106, "PBEsol": 103, "LAK": 107}, "agreement": "All 3 methods with a value have it raise the resistance, by 103% to 107%.", "in_r²SCAN": {"guest's_neighbours_within_1.25_times_its_shortest_bonds_A": {"Cu": [2.01, 2.15, 2.15]}, "widening_over_the_clean_boundary_A": 0.0, "grains'_slide_from_the_start_A": 0.27, "largest_change_in_a_distance_under_3.5_A_from_the_start_A": 0.24, "guest's_Bader_charge_e": -0.76}}, {"guests_per_nm2": 5.21, "guests'_spacing_along_their_rows_and_between_those_A": [2.5, 7.6], "doubts": ["Some of these results are doubtful; see the notes after them."], "results": {"r²SCAN": {"specific_resistance_fOhm_m2": 0.766, "conductance_per_fOhm_m2": 0.6088, "perfect_crystal's_ballistic_conductance_per_fOhm_m2": 1.14, "percent_of_channels_reflected": 46.6, "program's_estimate_of_the_k_sum's_error_in_the_conductance_percent": 0.5}, "PBEsol": {"specific_resistance_fOhm_m2": 0.746, "conductance_per_fOhm_m2": 0.6166, "perfect_crystal's_ballistic_conductance_per_fOhm_m2": 1.14, "percent_of_channels_reflected": 46.0, "program's_estimate_of_the_k_sum's_error_in_the_conductance_percent": 0.4}, "LAK": {"specific_resistance_fOhm_m2": 0.782, "conductance_per_fOhm_m2": 0.6022, "perfect_crystal's_ballistic_conductance_per_fOhm_m2": 1.14, "percent_of_channels_reflected": 47.1, "program's_estimate_of_the_k_sum's_error_in_the_conductance_percent": 0.5}}, "clean_boundary's_specific_resistance_fOhm_m2": {"r²SCAN": 0.248, "PBEsol": 0.246, "LAK": 0.253}, "added_resistance_fOhm_m2": {"r²SCAN": 0.517, "PBEsol": 0.5, "LAK": 0.529}, "added_as_percent_of_the_clean": {"r²SCAN": 208, "PBEsol": 203, "LAK": 209}, "agreement": "All 3 methods with a value have it raise the resistance, by 203% to 209%.", "in_r²SCAN": {"guest's_neighbours_within_1.25_times_its_shortest_bonds_A": {"Cu": [2.06, 2.09, 2.17, 2.17], "F": [2.53, 2.53]}, "widening_over_the_clean_boundary_A": -0.05, "grains'_slide_from_the_start_A": 1.13, "largest_change_in_a_distance_under_3.5_A_from_the_start_A": 1.33, "guest's_Bader_charge_e": -0.75}, "notes_on_the_results": {"doubts": ["From its start at the searched site the grains slid by 1.1 Å, and neighbours' distances changed by up to 1.3 Å. So the boundary has changed its form, and the added resistance includes that."]}}], "the_boundary": {"about": "In r²SCAN, for the clean boundary in the periodic bicrystal. A bond joins atoms within 3.05 Å. An atom is disturbed if its neighbours lie, as a root mean square, over a tenth of the shortest bond from their places in either grain.", "lattice_constants_A": [3.576, 3.576, 3.576], "energy_J_m2": 0.876, "excess_volume_A3_per_A2": 0.25, "repeat's_area_A2": 19.2, "the_boundary's_plane_is": "a glide plane", "disturbed_atoms_per_nm2": 41.7, "net_bonds_missing_per_nm2": 31.3, "shortest_distances_A": {"bicrystal": {"Cu–Cu": 2.36}, "bulk": {"Cu–Cu": 2.53}}}, "structure_at_5.21_guests_per_nm2": {"guest's_place_among_the_atoms_between_counted_from_0": 13, "repeat_in_the_plane_A": [[2.5284, 0.0, 0.0], [0.0, 7.5851, 0.0]], "lower_crystal": {"fills_the_heights_below_A": 3.126, "vectors_A": [[-2.5284, 0.0, 0.0], [0.0, -7.5851, 0.0], [1.2642, 2.107, 0.5959]], "atoms_A": [["Cu", 0.039, 6.703, 6.404]]}, "atoms_between_A": [["Cu", 1.304, 3.746, 3.432], ["Cu", 0.04, 5.86, 4.009], ["Cu", 1.304, 0.391, 4.618], ["Cu", 0.04, 2.468, 5.23], ["Cu", 1.305, 4.594, 5.797], ["Cu", 0.041, 6.72, 6.373], ["Cu", 1.305, 1.191, 7.07], ["Cu", 0.041, 3.315, 7.574], ["Cu", 1.306, 5.503, 8.128], ["Cu", 0.042, 7.512, 8.889], ["Cu", 1.306, 2.084, 9.403], ["Cu", 0.042, 4.255, 9.81], ["Cu", 1.306, 6.19, 10.699], ["F", 1.307, 1.589, 11.407], ["Cu", 1.307, 3.646, 11.789], ["Cu", 0.041, 0.145, 12.412], ["Cu", 1.306, 5.7, 13.121], ["Cu", 0.042, 3.658, 13.881], ["Cu", 1.306, 1.534, 14.311], ["Cu", 0.042, 7.031, 14.868], ["Cu", 1.306, 4.952, 15.581], ["Cu", 0.042, 2.783, 16.151], ["Cu", 1.306, 0.674, 16.708], ["Cu", 0.041, 6.187, 17.332], ["Cu", 1.306, 4.062, 17.926], ["Cu", 0.041, 1.946, 18.51], ["Cu", 1.305, 7.435, 19.119], ["Cu", 0.041, 5.326, 19.708], ["Cu", 1.305, 3.216, 20.303], ["Cu", 0.041, 1.111, 20.901]], "upper_crystal": {"fills_the_heights_above_A": 21.199, "vectors_A": [[2.5284, 0.0, 0.0], [0.0, 7.5851, 0.0], [-1.2642, -2.107, 0.5959]], "atoms_A": [["Cu", 1.305, 4.057, 17.921]]}}, "run_times": ["r²SCAN relaxation between two leads, in our DFT code, 4 runs (54 to 216 atoms): 12 to 43 s each on one H200.", "r²SCAN relaxation of a bicrystal and its third vector, in our DFT code, 4 runs (80 to 160 atoms): 7 to 28 s each on one H200.", "r²SCAN transmission in our DFT code, 4 runs (80 to 320 atoms): 100 to 7,107 s each on one H200.", "PBEsol transmission in our DFT code, 4 runs (80 to 320 atoms): 89 to 4,057 s each on one H200.", "LAK transmission in our DFT code, 4 runs (80 to 320 atoms): 90 to 5,145 s each on one H200.", "r²SCAN relaxation of a bicrystal and its third vector, in our DFT code, 2 runs (40 atoms): 22 to 129 s each on 16 vCPUs (AMD EPYC)."]}